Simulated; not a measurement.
{"formula": "Ag3IrF8", "space_group": "C2", "property": "electric field gradients and quadrupole couplings", "method": {"name": "r²SCAN", "program": "our DFT code", "known_error": "In our tests on 74 crystals, none a known magnet or with a U, 83 quadrupole couplings lay typically 10% from the measured ones, but small ones can be far off, and in four salts with nearly degenerate d orbitals Fe's Mössbauer splittings were mostly 1.6 to 3 times too large."}, "notes": ["The gradients are for atoms at rest. Vzz is the tensor's principal value of largest size. A coupling is the size of eQVzz/h, for the isotope's tabulated quadrupole moment Q (Stone, IAEA, INDC(NDS)-0833, 2021). A site's number counts its element's sites in the structure's order. The gradients are calculated with harder PAW data than usual, which can change the gradients at elements other than Ir by about a tenth.", "Spin–orbit coupling is left out, which can move the gradients at and beside Ir. In our tests it moved some heavy elements' by next to nothing, and Bi's in Bi₂Se₃ by over half.", "The gradients are those of the magnetic state, whose order, uneven filling of the orbitals or slight distortion can give a site a gradient or an asymmetry that the structure's symmetry forbids. Where it makes a site's atoms differ, the largest is given. An NQR line leaves out the hyperfine field of that order, which would split it.", "The remaining notes are on the crystal's structure and ground state.", "Without a U, r²SCAN can turn an insulating oxide or halide with moments into a metal.", "The magnetic orders were compared without spin–orbit coupling, which is strong on Ir, and can change which is lowest.", "r²SCAN can give a metal moments that are too large, or that the real one lacks, and can choose the wrong order."], "caution": "Some of these results are doubtful; see the notes after them.", "values": {"sites": {"Ag1": {"Vzz_1e21_V_per_m2": -2.98, "asymmetry": 0.68}, "Ag2": {"Vzz_1e21_V_per_m2": -6.0, "asymmetry": 0.29}, "Ag3": {"Vzz_1e21_V_per_m2": -3.48, "asymmetry": 0.58}, "Ag4": {"Vzz_1e21_V_per_m2": 5.07, "asymmetry": 0.19}, "Ag5": {"Vzz_1e21_V_per_m2": 3.27, "asymmetry": 0.73}, "F1": {"Vzz_1e21_V_per_m2": 16.0, "asymmetry": 0.66}, "F2": {"Vzz_1e21_V_per_m2": 16.3, "asymmetry": 0.64}, "F3": {"Vzz_1e21_V_per_m2": 7.66, "asymmetry": 0.38}, "F4": {"Vzz_1e21_V_per_m2": 10.1, "asymmetry": 0.93}, "F5": {"Vzz_1e21_V_per_m2": 15.8, "asymmetry": 0.13}, "F6": {"Vzz_1e21_V_per_m2": 15.2, "asymmetry": 0.41}, "F7": {"Vzz_1e21_V_per_m2": 15.0, "asymmetry": 0.42}, "F8": {"Vzz_1e21_V_per_m2": 15.9, "asymmetry": 0.62}}}, "structure": {"cell": {"a": 8.714, "b": 14.395, "c": 6.881, "beta": 124.66}, "sites": [["Ag", "2a", 0, 0, 0], ["Ag", "2a", 0, 0.4959, 0], ["Ag", "2b", 0, 0.3753, 0.5], ["Ag", "2b", 0, 0.8731, 0.5], ["Ag", "4c", 0.1772, 0.1014, 0.5059], ["Ir", "2a", 0, 0.247, 0], ["Ir", "2a", 0, 0.7545, 0], ["F", "4c", 0.0138, 0.2466, 0.2963], ["F", "4c", 0.0431, 0.7503, 0.3075], ["F", "4c", 0.0646, 0.9988, 0.7464], ["F", "4c", 0.0948, 0.4849, 0.366], ["F", "4c", 0.1755, 0.6539, 0.1105], ["F", "4c", 0.1772, 0.855, 0.123], ["F", "4c", 0.1794, 0.1482, 0.151], ["F", "4c", 0.1808, 0.3445, 0.1447]], "relaxed_in": "r²SCAN", "starting_structure": "a calculated one from the Alexandria database"}, "ground_state": {"method": "r²SCAN", "program": "our DFT code", "energy_above_hull_meV_per_atom": 30, "magnetic_order": "ferrimagnetic", "kind_of_order_is_decided_in_this_method": false}, "notes_on_the_results": {"notes": ["By Löwdin's projections, Ir1's d orbitals hold 6.69 electrons, and dxy + dx²−y² − (dxz + dyz)/2 − dz² is −0.42, with z along the axis of Vzz; Ir2's d orbitals hold 6.64 electrons, and dxy + dx²−y² − (dxz + dyz)/2 − dz² is −0.14, with z along the axis of Vzz. These counts move charge from anions to cations, so they compare only between sites with like neighbours, and to about 0.03 electron. A positive imbalance makes Vzz more positive, but uneven p orbitals, which aren't counted, often outweigh it.", "The gradient at Ir1 and Ir2 is less sure than the known error says. In our repeats of gradients over 0.3 × 10²¹ V/m² that passed our other checks, our DFT code's and VASP's sizes differed by over a quarter at 17 of 48 sites of Ni and 12 of 44 of Ir, against 4% of all others.", "At Ag1, Ag2, Ag3, Ag4, Ag5, F1, F2, F3, F4, F5, F6, F7 and F8, a coarser mesh of k-points may change the gradient by up to a quarter, or by 0.04 × 10²¹ V/m² where it is small.", "Where the asymmetry is near 1, Vzz's sign and axis say little.", "The remaining notes are on the crystal's structure and ground state.", "The crystal's relaxation began in space group C222 with 12 atoms in the primitive cell, and didn't keep that symmetry.", "The magnetic order is undecided, since the lowest states are too close to rank with confidence.", "Against the structure on which the magnetic orders were first compared, the lowest one's relaxation strains the crystal by up to 17.3% and shifts atoms by up to 1.16 Å.", "Relaxed from the crystal's structure, a start with parallel spins ends as low or lower, so the magnetic order is in doubt."]}, "run_times": {"this_property": ["Our DFT code, r²SCAN single point with electric field gradients, 2 runs (24 atoms, spin-polarised, 800 eV cutoff): 13 min (288 k-points) and 75 min (576 k-points) on 16 vCPUs (AMD EPYC).", "Our DFT code, r²SCAN single point (24 atoms, 288 k-points, spin-polarised): 7.0 min on 16 vCPUs (AMD EPYC).", "Together these used 25 vCPU-hours."]}}